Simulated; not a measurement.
{"formula": "Y3Fe2Ni7", "space_group": "R-3m", "property": "orbital make-up of the electronic states", "method": {"name": "r²SCAN, with Löwdin's projections of the states", "program": "our DFT code", "known_error": "In our tests on 61 crystals, our DFT code and VASP agreed within 0.05 eV on a centre and 1 point on a share nine times in ten, but another choice of orbitals often changes a share by 10 to 60% of itself, and typically moves a centre by 0.1 eV, or by 0.3 for an early metal's d and 0.7 for a metal's p."}, "notes": ["Our DFT code projects the states on free atoms' orbitals, made orthogonal by Löwdin's method, and our own script averages over energy, so counts and shares are approximate.", "A shell's centre is the mean energy of the middle 80% of its filled states, over all its element's atoms, and its marks are the means around their 10% and 90% points. Its count includes its share of the bonds, so a formally empty shell has one too.", "Energies are from the Fermi level, and states are counted down to −12 eV, or −17 for Y 4d. A shell may have gaps between its marks, so its centre is a mean and needn't be a level. Weight in a distant band can pull a mark far out, and the centre too.", "Densities of states are of both spins, and are converged to about 5%, except beside narrow peaks and in dips. Those at the Fermi level are averaged over about 0.1 eV, so beside a steep edge they take in its tail.", "The rest of the states lies in shells that aren't named, such as most elements' outer s, or in no orbital, as between the atoms. Most metals' empty p shells aren't projected on, so their neighbours' counts and shares take in part of that weight.", "The d shell of Y is wide enough to take in part of the neighbours' states, so its weight in the filled states and at the Fermi level can be too high.", "The remaining notes are on the crystal's structure and ground state.", "r²SCAN puts the magnetic metals Cr, Fe and Co too low in energy beside many of their compounds, so one that has been made can seem unstable, most of all where that element is among its competing phases.", "r²SCAN can give a metal moments that are too large, or that the real one lacks, and can choose the wrong order."], "caution": "The crystal's structure or ground state is in some doubt; see the notes after the results.", "structure": {"cell": {"a": 5.013, "c": 24.062}, "sites": [["Y", "3a", 0, 0, 0], ["Y", "6c", 0, 0, 0.1391], ["Fe", "6c", 0, 0, 0.3321], ["Ni", "3b", 0, 0, 0.5], ["Ni", "18h", 0.1651, 0.8349, 0.4139]], "relaxed_in": "r²SCAN", "starting_structure": "a calculated one from the Alexandria database"}, "values": {"filled_shells": {"Y 4d": {"electrons_per_atom": 2.3, "centre_eV": -2.57, "lower_mark_eV": -4.9, "upper_mark_eV": -0.5}, "Fe 3d": {"electrons_per_atom": 6.6, "centre_eV": -3.27, "lower_mark_eV": -4.7, "upper_mark_eV": -1.0}, "Ni 3d": {"electrons_per_atom": 8.8, "centre_eV": -2.1, "lower_mark_eV": -3.5, "upper_mark_eV": -0.9}}, "states_at_the_fermi_level_per_eV_per_atom": 0.63, "mean_states_per_eV_per_atom_in_ranges_from_the_fermi_level": {"−1.5 to 0 eV": 1.29, "−0.3 to 0 eV": 0.61, "0 to 0.3 eV": 0.57, "0 to 1.5 eV": 0.83}, "shares_at_the_fermi_level_percent": {"Ni 3d": 44, "Fe 3d": 22, "Y 4d": 17, "the rest": 18}, "states_at_the_fermi_level_per_eV_per_atom_of_its_element": {"Y 4d": 0.43, "Fe 3d": 0.82, "Ni 3d": 0.47}}, "ground_state": {"method": "r²SCAN", "program": "our DFT code", "energy_above_hull_meV_per_atom": 6, "magnetic_order": "antiferromagnetic", "kind_of_order_is_decided_in_this_method": false}, "notes_on_the_results": {"notes": ["Within 1.5 eV of the Fermi level the density of states, per eV and atom and averaged over about 0.1 eV, is highest (2.29) at the lower end of that range. Within 1.5 eV of the Fermi level it is lowest (0.53) at +0.10 eV.", "The remaining notes are on the crystal's structure and ground state.", "The magnetic order is undecided, since the lowest states are too close to rank with confidence."]}, "run_times": {"this_property": ["Our DFT code, r²SCAN single point with density of states (24 atoms, 8×8×8 k-mesh, 15×15×15 k-mesh for the density of states, spin-polarised): 4.2 min on 16 vCPUs (AMD EPYC)."]}}